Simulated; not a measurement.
{"formula": "Sc6Ir2O", "space_group": "P2_1/c", "property": "electric field gradients and quadrupole couplings", "method": {"name": "r²SCAN", "program": "dft", "known_error": "These runs use's own PAW data, which differ from the ground state's."}, "notes": ["The gradients are for atoms at rest. Vzz is the tensor's principal value of largest size. A coupling is the size of eQVzz/h, for the isotope's tabulated quadrupole moment Q (Stone, IAEA, INDC(NDS)-0833, 2021). A site's number counts its element's sites in the structure's order.", "Spin–orbit coupling is left out, which can move the gradients at and beside Ir. In our tests it moved some heavy elements' by next to nothing, and Bi's in Bi₂Se₃ by over half."], "caution": "Some of these results are doubtful; see the notes after them.", "structure": {"cell": {"a": 6.105, "b": 6.496, "c": 10.368, "beta": 125.57}, "sites": [["Sc", "4e", 0.1594, 0.0332, 0.2503], ["Sc", "4e", 0.2349, 0.6932, 0.0508], ["Sc", "4e", 0.3563, 0.1815, 0.05], ["Ir", "4e", 0.2694, 0.0791, 0.7519], ["O", "2a", 0, 0, 0]], "relaxed_in": "r²SCAN", "starting_structure": "a calculated one from the Alexandria database"}, "values": {"sites": {"Sc1": {"Vzz_1e21_V_per_m2": -3.19, "asymmetry": 0.75, "isotope": "45Sc", "quadrupole_coupling_size_MHz": 17.0, "highest_NQR_line_MHz": 3.42}, "Sc2": {"Vzz_1e21_V_per_m2": -3.4, "asymmetry": 0.88, "isotope": "45Sc", "quadrupole_coupling_size_MHz": 18.1, "highest_NQR_line_MHz": 3.55}, "Sc3": {"Vzz_1e21_V_per_m2": -3.12, "asymmetry": 0.53, "isotope": "45Sc", "quadrupole_coupling_size_MHz": 16.6, "highest_NQR_line_MHz": 3.46}, "Ir": {"Vzz_1e21_V_per_m2": -19.0, "asymmetry": 0.68, "Vzz_axis": "towards a neighbouring Sc", "isotope": "191Ir", "quadrupole_coupling_size_MHz": 375, "highest_NQR_line_MHz": 201}, "O": {"Vzz_1e21_V_per_m2": -1.02, "asymmetry": 0.95, "isotope": "17O", "quadrupole_coupling_size_MHz": 0.632, "highest_NQR_line_MHz": 0.168}}}, "ground_state": {"method": "r²SCAN", "program": "dft", "energy_above_hull_meV_per_atom": 35, "magnetic_order": "none"}, "notes_on_the_results": {"notes": ["By Löwdin's projections in the DFT code, Ir's d orbitals hold 8.16 electrons, and dxy + dx²−y² − (dxz + dyz)/2 − dz² is 0.00, with z along the axis of Vzz. These counts move charge from anions to cations, so they compare only between sites with like neighbours, and to about 0.03 electron. A positive imbalance makes Vzz more positive, but uneven p orbitals, which aren't counted, often outweigh it.", "The gradient at Ir is less sure than the known error says.", "At Sc1, Sc2, Sc3 and O, a coarser mesh of k-points may change the gradient by up to a quarter, or by 0.04 × 10²¹ V/m² where it is small.", "Where the asymmetry is near 1, Vzz's sign and axis say little."]}, "run_times": {"this_property": ["r²SCAN single point with electric field gradients (18 atoms, 560 k-points): 56 s on 16 vCPUs (Intel Xeon).", "r²SCAN single point with electric field gradients on a coarser k-mesh as a check (18 atoms, 280 k-points): 98 s on 4 vCPUs (Intel Xeon).", "r²SCAN single point (18 atoms, 280 k-points): 32 s on 16 vCPUs (AMD EPYC).", "Together these used 30 vCPU-minutes."]}}